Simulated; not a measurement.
{"title": "Diffusion of Re through HfN, by Hf vacancies", "series": ["Guests in HfN, on the Hf site", "Re in conducting nitrides, on a metal's site"], "method": "Plane-wave PAW DFT in our DFT code, in a neutral periodic cell of the ideal crystal, of fixed size, at 0 K, with no zero-point energy or spin–orbit coupling. The learned potential PET-OMat-S 1.0 proposed starting structures, and gives none of the values. r²SCAN relaxed them with quicker settings: a 2×2×2 k-mesh, a smearing of 0.2 eV, coarser grids, larger cores for a host's late metals, and plane waves that fade out around 390 eV. r²SCAN's energies are single points at those structures, on a 6×6×6 mesh (interpolated from a coarser one) with that cutoff at 510 eV and a search for lower electronic and magnetic states, and are extrapolated from a smearing of 0.1 eV to none. PBEsol, RPBE and optB86b-vdW gave single points on the coarse mesh, with spin only where r²SCAN has moments and with those structures stretched to each one's own lattice, and take r²SCAN's correction for the mesh. As a second code, VASP repeated r²SCAN's single points on the coarse mesh, at 600 eV and with its own PAW datasets, and takes the same correction. It's left out where its run seems to have lost the guest's moment, or didn't converge.", "search": "The potential found 3 forms and tried 22 paths between them. r²SCAN then made 4 relaxations, screened the saddles that could matter by single points, and made 2 climbing-image elastic bands, from bent starts. No saddle's vibrations were calculated. The search allows one vacancy, within 5.8 Å of the guest, and at most one host atom on a wrong site, so it leaves out clusters of vacancies. This is diffusion through the perfect lattice, while in a real film grain boundaries are often much faster.", "definitions": "The migration barrier is the highest saddle of the lowest path found on which the guest can travel without end, over the defect's lowest form. The pair has to travel as a whole, so the vacancy must also get round the guest, or leave it and come back. A binding energy is positive where the two attract. The activation energies are the highest saddle over the lone guest on its site, with and without the cost of making the vacancy, and hold at low temperature while few guests are paired. But where a vacancy costs less than the binding energy, most guests on these sites are paired in equilibrium, so the one with equilibrium vacancies counts from the pair, and equals the migration barrier. Clusters aren't allowed for. A guest that prefers another sort of site has to pay that difference too. A removed host atom goes to a reservoir at either of two limits. Each is where the host meets that pure element (hexagonal close-packed Hf; N₂ gas) or, if that comes first, where the other element's vacancies cost nothing. Each method has its own limits, which are named as in r²SCAN. These are outer bounds, which ignore antisites, the host's other compounds and any that the guest would form. A relaxation volume is by how much the defect would swell a free crystal, and directions are on the conventional cell's three axes.", "known_errors": "Against measurements, the main method's activation energies with equilibrium vacancies, taken at a pure element's chemical potential or midway between the two and not at these records' narrower limits, were 51% off on average (2.25 eV, and at worst 101% too high, for Mo in MoSi₂) for 10 cases in TiC, ZrC, NbC, NiAl, MoSi₂, TiSi₂, CoSi₂ and TiN, and 9 were too high. That misses our mark for the values. The other functionals erred alike. The cell's size and the search's limits explain a part. The rest, which wasn't tested, is probably that real samples are off stoichiometry, and diffuse by clusters of defects or along boundaries. So diffusion in a real film may be many decades faster. The barrier wasn't checked apart from the other terms. In tests, a final mesh 1.6 times as dense moved 9 barriers by 0.01 eV on average (0.4% of their size, and 0.03 eV at most), and 21 vacancies' formation energies by 0.03 eV on average (1.4% of their size, and 0.13 eV at most). Cells of twice the size moved 14 barriers by 0.09 eV on average (3.0% of their size, and 0.39 eV at most), and 12 vacancies' formation energies by 0.07 eV on average (2.3% of their size, and 0.29 eV at most). VASP in our DFT code's place moved 7 barriers by 0.01 eV on average (0.3% of their size, and 0.02 eV at most), and 4 vacancies' formation energies by 0.01 eV on average (0.3% of their size, and 0.02 eV at most). The search can miss a lower path or form. Of 53 routes that a test searched again, twice as hard and with other potentials, 4 ended with a saddle or a resting form over 0.1 eV lower, and 2 with one that much higher, by up to 23% of the barrier. Binding energies are less sure in proportion. The denser mesh moved 7 of them by 0.03 eV on average (9% of their size, and 0.06 eV at most), and the larger cells moved 10 by 0.04 eV (10%, and 0.14 eV at most).", "host": {"name": "HfN", "structure": "rock salt", "space_group": "Fm-3m (225)", "r²SCAN lattice constants, Å": [4.526, 4.526, 4.526], "r²SCAN bulk modulus, GPa": 282, "supercell": "128 sites, at least 12.8 Å from their images", "formation energy, eV per atom": {"r²SCAN": -1.88, "PBEsol": -1.88, "RPBE": -1.46, "optB86b-vdW": -1.88, "r²SCAN in VASP": -1.92}, "r²SCAN mean Bader charges, e": {"Hf": 2.02, "N": -2.02}, "r²SCAN chemical potentials, in eV from the pure elements'": {"Hf-rich (where N vacancies cost nothing)": {"Hf": -0.43, "N": -3.33}, "N-rich (where Hf vacancies cost nothing)": {"Hf": -1.31, "N": -2.44}}}, "values": {"migration barrier, eV": {"r²SCAN": 3.58, "PBEsol": 3.83, "RPBE": 3.24, "optB86b-vdW": 3.7, "r²SCAN in VASP": 3.62}, "vacancy's formation energy, eV": {"against pure Hf": {"r²SCAN": 1.31, "PBEsol": 2.24, "RPBE": 1.14, "optB86b-vdW": 1.97, "r²SCAN in VASP": 1.43}, "Hf-rich (where N vacancies cost nothing)": {"r²SCAN": 0.89, "PBEsol": 1.9, "RPBE": 0.77, "optB86b-vdW": 1.66, "r²SCAN in VASP": 1.02}, "N-rich (where Hf vacancies cost nothing)": {"r²SCAN": 0.0, "PBEsol": 0.0, "RPBE": 0.0, "optB86b-vdW": 0.0, "r²SCAN in VASP": 0.0}}, "activation energy with equilibrium vacancies, eV": {"Hf-rich (where N vacancies cost nothing)": {"r²SCAN": 4.23, "PBEsol": 5.45, "RPBE": 3.75, "optB86b-vdW": 5.1, "r²SCAN in VASP": 4.41}, "N-rich (where Hf vacancies cost nothing)": {"r²SCAN": 3.58, "PBEsol": 3.83, "RPBE": 3.24, "optB86b-vdW": 3.7, "r²SCAN in VASP": 3.62}}, "binding energy of the lowest pair, eV": {"r²SCAN": 0.23, "PBEsol": 0.28, "RPBE": 0.25, "optB86b-vdW": 0.26, "r²SCAN in VASP": 0.23}, "activation energy at a fixed concentration of vacancies, eV": {"r²SCAN": 3.35, "PBEsol": 3.56, "RPBE": 2.98, "optB86b-vdW": 3.44, "r²SCAN in VASP": 3.39}, "r²SCAN binding energy of a pair 5.54 Å apart, partly with the quicker settings, eV": -0.14, "the path's highest hop that moves the guest": {"in which": "the guest moves 3.12 Å", "its top over the lowest pair, eV": {"r²SCAN": 2.85, "PBEsol": 3.7, "RPBE": 2.76, "optB86b-vdW": 3.42}}, "directions": "That barrier is for travel in all three dimensions.", "agreement": "r²SCAN, PBEsol, RPBE and optB86b-vdW put the migration barrier from 3.24 to 3.83 eV, a spread of 16% of r²SCAN's value."}, "rates": {"about": "Each is log₁₀ of a rate in s⁻¹, as ν exp(−E/kT) with that functional's energy. ν is 3.2 THz, the frequency in a sine-shaped well of the limiting hop's r²SCAN height, length and mass. That leaves out the entropy and the number of equivalent hops, which can add two or more decades, and an error of 0.1 eV is 0.75 decades at 400 °C.", "one pair's passages over the highest saddle": {"100 °C": {"r²SCAN": -35.8, "PBEsol": -39.3, "RPBE": -31.2, "optB86b-vdW": -37.5}, "400 °C": {"r²SCAN": -14.3, "PBEsol": -16.2, "RPBE": -11.7, "optB86b-vdW": -15.2}, "800 °C": {"r²SCAN": -4.3, "PBEsol": -5.5, "RPBE": -2.7, "optB86b-vdW": -4.9}}}, "the lowest form, in r²SCAN": {"form": "The guest is on a site of Hf, 0.12 Å from its centre. Empty site: Hf (4.6 Å from the guest).", "guest's nearest atoms' distances, Å": {"N": [2.25, 2.26, 2.28, 2.28, 2.29, 2.29]}, "guest's Bader charge, e": 0.93, "guest's Bader volume, Å³": 14.5, "guest's moment, μB": 0.0, "relaxation volume, Å³": -6.0, "atoms around the guest (x y z from it, Å)": "N 2.25 0.01 0.02; N -2.26 0.01 0.03; N 0.14 0.01 -2.27; N 0.14 -2.27 0.02; N 0.14 2.29 0.03; N 0.14 0.01 2.29; Hf -2.10 0.01 -2.20; Hf -2.11 -2.21 0.02; Hf -2.11 2.24 0.02; Hf -2.11 0.01 2.25; Hf 0.12 -2.22 -2.21; Hf 0.12 2.24 -2.21; Hf 0.12 -2.22 2.25; Hf 0.12 2.24 2.26; Hf 2.42 0.01 -2.17; Hf 2.42 -2.19 0.02; Hf 2.42 2.20 0.02; Hf 2.42 0.01 2.21"}, "the highest saddle, in r²SCAN": {"on a hop in which": "an atom of Hf moves 2.98 Å", "that atom's nearest atoms' distances, Å": {"N": [1.96, 2.1, 2.14, 2.44]}, "guest's nearest atoms' distances, Å": {"N": [2.12, 2.15, 2.17, 2.38, 2.47], "Hf": [2.69]}, "guest's Bader charge, e": 0.45, "guest's Bader volume, Å³": 15.4, "guest's moment, μB": 0.0, "relaxation volume, Å³": 3.2, "atoms around the guest (x y z from it, Å)": "N 0.28 0.28 2.08; N -2.11 0.27 -0.34; N 0.25 -2.13 -0.32; N 0.36 2.32 -0.39; N 2.44 0.28 -0.27; Hf 1.46 0.92 -2.06; Hf 0.24 -2.01 1.93; Hf -2.02 0.24 1.93; Hf -1.97 -1.96 -0.34; N 0.02 0.02 -3.04; Hf 0.26 2.49 1.91; Hf -1.92 2.48 -0.40; Hf 2.48 -1.97 -0.39; Hf 2.51 0.24 1.96; Hf -1.99 0.28 -2.57; Hf 0.24 -2.02 -2.56; N -2.03 -2.03 1.95"}, "path": {"about": "Energies here are r²SCAN's with the quicker settings, over form A, which is the lowest with the final ones. These hops can be repeated without end, and each round advances the guest by 1.6 Å along [1 0 1] on average.", "forms": {"A": {"energy, eV": 0.0, "form": "The guest is on a site of Hf, 0.12 Å from its centre. Empty site: Hf (4.6 Å from the guest)."}, "B": {"energy, eV": 0.32, "form": "The guest is on a site of Hf, 0.04 Å from its centre. Empty site: Hf (3.2 Å from the guest)."}}, "hops": [{"from": "B", "to": "B", "in which": "an atom of Hf moves 2.98 Å", "top, eV": 3.63}, {"from": "B", "to": "B", "in which": "the guest moves 3.12 Å", "top, eV": 2.86}]}, "run_times": ["r²SCAN relaxation of the perfect supercell, in our DFT code (128 atoms): 129 s on 16 vCPUs (AMD EPYC).", "r²SCAN single points at the full cutoff, on the fine mesh with a search for lower electronic states, and on the coarse mesh, in our DFT code, 5 runs (127 to 128 atoms): 43 to 76 s each on one H100.", "single points in PBEsol, RPBE, optB86b-vdW, in our DFT code, 2 runs (127 to 128 atoms): 206 to 272 s each on 8 vCPUs (AMD EPYC).", "relaxations of a reference crystal or molecule in each functional, in our DFT code, 8 runs (2 atoms): 7 to 22 s each on 8 vCPUs (AMD EPYC).", "a search for forms and paths with the learned potential PET-OMat-S 1.0, which only proposes structures (127 atoms): 397 s on 8 vCPUs (AMD EPYC).", "a stretch of the search for the lowest path, which is many r²SCAN relaxations and elastic bands, in our DFT code (127 atoms): 255 s on one H100.", "single points in PBEsol, RPBE, optB86b-vdW, in our DFT code, 2 runs (127 to 128 atoms): 14 to 51 s each on one H100.", "a search for single sites' forms with the learned potential PET-OMat-S 1.0, which only proposes structures, 2 runs (127 to 128 atoms): 78 to 274 s each on 4 vCPUs (AMD EPYC, Intel Xeon).", "r²SCAN relaxations of one site, in our DFT code, 2 runs (127 to 128 atoms): 121 to 598 s each on 8 vCPUs (AMD EPYC, AMD EPYC 9755).", "r²SCAN single points at the full cutoff, on the fine mesh with a search for lower electronic states, and on the coarse mesh, in our DFT code (127 atoms): 830 s on 32 vCPUs (Intel Xeon)."]}